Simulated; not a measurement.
{"formula": "Li2TaNbSe4", "space_group": "P-6m2", "property": "spin–orbit splittings at the band edges", "method": {"name": "r²SCAN with spin–orbit coupling", "program": "dft", "known_error": "In our tests on 11 semiconductors with no atom heavier than tellurium, r²SCAN's split-off energies were typically 5% under the measured ones (in Carrier and Wei, arXiv:cond-mat/0403409), while its gaps are usually too narrow, and its spin splittings have had only one test against measurement (Sakano et al., arXiv:1205.3005)."}, "notes": ["The bands, and so the gap, were made self-consistent with spin–orbit coupling, with no atom moved.", "Coordinates of k are in the reciprocal axes of the conventional cell."], "values": {"r²SCAN_gap_without_the_coupling_eV": 0.73, "r²SCAN_gap_with_the_coupling_eV": 0.7, "valence_top_at": "Γ", "conduction_bottom_at": "near k = (0.18, 0.18, 0)", "valence_spin_splitting_meV": 0, "valence_spin_splitting_coefficient_α_eV_Å": "under 0.05", "conduction_spin_splitting_meV": 23}, "structure": {"cell": {"a": 3.512, "c": 13.57}, "sites": [["Li", "2g", 0, 0, 0.2497], ["Ta", "1a", 0, 0, 0], ["Nb", "1b", 0, 0, 0.5], ["Se", "2h", "1/3", "2/3", 0.1219], ["Se", "2i", "2/3", "1/3", 0.3775]], "relaxed_in": "r²SCAN", "starting_structure": "a calculated one from the Open Quantum Materials Database"}, "ground_state": {"method": "r²SCAN", "program": "dft", "energy_above_hull_meV_per_atom": 0, "magnetic_order": "none"}, "notes_on_the_results": {"notes": ["Without the coupling, neither edge is a threefold level that lies clear of the other bands, so no split-off energy is given.", "Spins at the valence edge: the band's two branches lie within 1 meV of each other. Near Γ they have no splitting that is linear in k, or one with a coefficient under 0.05 eV Å.", "Spins at the conduction edge: the band's two branches lie 23 meV apart, with their spins along [0 0 1]. The edge is a valley away from the k-points at which time reversal makes them meet, so it has no linear coefficient.", "The remaining notes are on the crystal's structure and ground state.", "At its size, the gap in r²SCAN is typically 20 to 40% too narrow, by our tests, and can be under half the real one."]}, "run_times": {"this_property": ["r²SCAN+SOC single point with band energies (8 atoms, 128 k-points, with a search for the band edges over many further k-points): 16 s on 16 vCPUs (AMD EPYC)."]}}